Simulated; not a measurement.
{"formula": "CaYb(CN2)Cl2", "space_group": "Cm", "property": "effective masses", "method": {"name": "r²SCAN without spin–orbit coupling or phonons, as the bare bands' conductivity masses, averaged over each edge's carriers at 300 K", "program": "The DFT code and BoltzTraP2 26.3.1"}, "notes": ["A carrier's mass is the harmonic mean over directions.", "The distance to the next band is the least at one k-point, among the states within 0.1 eV of the edge.", "Spin–orbit coupling on its heavy atoms can change the masses markedly.", "Values are capped at 50 mₑ. A heavier mass is only rough, and the interpolation's noise can make it far too light.", "r²SCAN puts ytterbium's filled 4f states too high, so the holes here may be theirs where a real crystal's aren't.", "Coordinates of k are in the reciprocal axes of the conventional cell.", "The remaining notes are on the crystal's structure and ground state.", "r²SCAN binds trivalent Yb too weakly, by about 0.6 eV for each Yb atom beyond its usual error, and divalent YbCl₂ by 0.4, in our tests against measurement.", "r²SCAN puts ytterbium's filled 4f states too high, so the real gap may be much wider than r²SCAN's.", "With spin–orbit coupling a gap in r²SCAN is usually too narrow, so it needn't be nearer the real one than the gap without."], "caution": "Some of these results are doubtful; see the notes after them.", "values": {"electron_mass_mₑ": 1.4, "electron_masses_by_direction_mₑ": {"at 9° from [10−1]": 1.2, "at 8° from [101]": 1.3, "along b": 1.8}, "electron_density_of_states_mass_mₑ": 3.7, "effective_density_of_conduction_states_at_300_K_per_cm3": 1.8e+20, "conduction_bottom_at": "near k = (0.67, 0.38, 0.37)", "distance_to_the_next_conduction_band_eV": 0.48, "hole_mass_mₑ": "over 50", "hole_masses_by_direction_mₑ": {"along a": "over 50", "along b": "over 50", "normal to the ab plane": "over 50"}, "hole_density_of_states_mass_mₑ": 48, "effective_density_of_valence_states_at_300_K_per_cm3": 8.3e+21, "valence_top_at": "zone-boundary point k = (1, 0, 0)", "distance_to_the_next_valence_band_eV": 0.0}, "structure": {"cell": {"a": 9.358, "b": 3.964, "c": 6.92, "beta": 98.38}, "sites": [["Ca", "2a", 0, 0, 0], ["Yb", "2a", 0.3717, 0, 0.5439], ["C", "2a", 0.6858, 0, 0.7711], ["N", "2a", 0.5673, 0, 0.8272], ["N", "2a", 0.8045, 0, 0.7147], ["Cl", "2a", 0.0603, 0, 0.4209], ["Cl", "2a", 0.3138, 0, 0.1268]], "relaxed_in": "r²SCAN", "starting_structure": "a calculated one from the Open Quantum Materials Database"}, "ground_state": {"method": "r²SCAN", "program": "dft", "energy_above_hull_meV_per_atom": 0, "magnetic_order": "none"}, "notes_on_the_results": {"notes": ["Holes, whose edge lies at the zone-boundary point k = (1, 0, 0): 80 mₑ along a, 130 along b and 1100 normal to the ab plane, with a harmonic mean of 140. Their density-of-states mass, with all bands and valleys, is 48.0 mₑ. At the edge's own wavevector, the next band lies 0.04 eV lower. Among the states within 0.1 eV of the edge, that vertical distance falls to zero.", "HSE06 puts the conduction bottom at Γ, so the electrons' masses may differ from these.", "The gap of these bands, 1.12 eV, is well under HSE06's, 3.20, so their edges may be other states than the real ones, or have other shapes."], "on_the_method": {"known_error": "We have no test on bands as narrow as its holes', whose masses depend strongly on the functional, and whose real carriers often hop as small polarons."}}, "run_times": {"this_property": ["r²SCAN single point with band energies, 2 runs (7 atoms, 72 k-points): 8 s (bands at 1 k-point) and 43 s (bands at 124 k-points) on 4 vCPUs (Intel Xeon).", "r²SCAN single point with band energies, 4 runs (7 atoms, 72 k-points): from 10 s (bands at 284 k-points) to 17 s (bands at 252 k-points) on 16 vCPUs (Intel Xeon), summing to 47 s.", "BoltzTraP2, band interpolation and Boltzmann transport (7 atoms, 9 bands, 620 irreducible k-points): 14 s on 4 vCPUs (AMD EPYC).", "Together these used 17 vCPU-minutes."]}}